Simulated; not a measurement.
{"formula": "Eu2GeMoO8", "space_group": "I-4", "property": "refractive index and optical absorption", "method": {"name": "r²SCAN by independent particles, moved to HSE06's gap, without excitons, local fields, phonons or spin–orbit coupling", "program": "dft", "known_error": "We have no test on magnets, and in our tests on 54 other crystals with direct gaps over 1.2 eV, it missed the refractive index measured below the gap by 3% on average."}, "notes": ["Spin–orbit coupling, which is left out, splits a partly filled f shell, and may change the gap and this spectrum markedly.", "The onsets share the error of HSE06's gap. We have no test on trivalent europium, whose empty 4f level may set the gap, and in our tests on three chalcogenides of divalent europium, whose gaps start from 4f levels, HSE06 was 1 to 1.5 eV narrower than the measured gap.", "Coordinates of k are in the reciprocal axes of the conventional cell.", "The remaining notes are on the crystal's structure and ground state.", "r²SCAN puts Eu's filled 4f levels too high, which narrows the gap of a compound of divalent Eu or closes it, and its volume can be 5% too small. It also binds trivalent Eu too weakly, by about 0.6 eV for each Eu atom beyond its usual error, in our test against measurement.", "Beside the open 4f shell of trivalent Ce, Eu or Yb, the gap in r²SCAN usually opens at the 4f levels, and was 4 to 8 times too narrow in our tests on five oxides.", "r²SCAN can choose the wrong magnetic order, or give one to a crystal that really has none."], "caution": "Some of these results are doubtful; see the notes after them.", "structure": {"cell": {"a": 5.168, "c": 11.205}, "sites": [["Eu", "2a", 0, 0, 0], ["Eu", "2c", 0, 0.5, 0.25], ["Ge", "2b", 0, 0, 0.5], ["Mo", "2d", 0, 0.5, 0.75], ["O", "8g", 0.1516, 0.2474, 0.8322], ["O", "8g", 0.1621, 0.761, 0.4133]], "relaxed_in": "r²SCAN", "starting_structure": "a guess, made by putting other elements into another crystal's structure, and relaxing or resizing it with learned potentials"}, "values": {"refractive_index_at_long_wavelengths": 2.09, "electronic_permittivity": 4.38, "refractive_index_at_589_nm": 2.18, "refractive_index_at_589_nm_by_polarisation": {"across c": 2.19, "along c": 2.16}, "birefringence_at_long_wavelengths": 0.04, "birefringence_at_589_nm": 0.036, "abbe_number": 13, "onset_of_direct_absorption_at_1_per_μm_eV": 3.1, "onset_above_band_gap_eV": 0.03, "onset_of_direct_absorption_at_10_per_μm_eV": 3.23, "direct_absorption_at_589_nm_per_μm": 0, "efficiency_of_an_ideal_solar_cell_0.5_μm_thick_by_direct_absorption_percent": 3.5}, "ground_state": {"method": "r²SCAN", "program": "dft", "energy_above_hull_meV_per_atom": 0, "magnetic_order": "ferromagnetic"}, "notes_on_the_results": {"notes": ["Every transition is moved up by 2.66 eV, which makes the least direct gap 3.10 eV, as in HSE06. The band gap in HSE06 is 3.06 eV, and without phonons nothing is absorbed between the two.", "The transition across r²SCAN's least direct gap, at the zone-boundary point k = (0, 0, 1), is weak: its Kane energy 2|p|²/m is 0.03 eV, as a mean over polarisations (0.05 across c and 0.00 along c). That is summed over the 2 transitions within about 0.03 eV of the lowest. No transition at that point up to 3.0 eV higher has a mean Kane energy of 1 eV.", "The polarisations' onsets lie close together: their spread, from where one reaches 1 per μm to where all do, is 0.04 eV.", "Up to 10 eV, the mean ε₂, smoothed by 0.1 eV, has 5 peaks, of which the lowest in energy and the most prominent are 3.0 at 3.4 eV, 1.4 at 4.1 eV, 2.0 at 6.0 eV and 4.2 at 7.9 eV.", "Sunlight (AM1.5G) offers 1.5 mA/cm² above the band gap of 3.06 eV, of which a film 500 nm thick on a mirror, with no reflection at its front, absorbs 1.4. With only the radiative loss of a perfect absorber with that gap, a film's efficiency would be 3.5%. That is as uncertain as the absorption near the edge.", "The shift exceeds the gap that it corrects, so the strength of the absorption near the edge is uncertain. Where that absorption is strong, the index is uncertain too, even at long wavelengths. In a magnet one shift for all transitions is crude, and those within an ion's own shell, which colour many such crystals, are missing. r²SCAN misplaces the f levels of Eu, so the transitions from or to them are unreliable.", "The remaining notes are on the crystal's structure and ground state.", "Its Eu has a moment of about 6 μB, which marks it as trivalent, or nearly so. The real trivalent ion has no moment in its ground state, since its orbital moment, which is left out here, cancels its spin. r²SCAN also puts its one empty majority-spin 4f level at or just above the Fermi level, which closes any real gap or makes it far too narrow."]}, "run_times": {"this_property": ["HSE06 single point with band energies (12 atoms, 4×4×4 k-mesh, bands at 1 k-point, spin-polarised): 34 s on 16 vCPUs (AMD EPYC).", "r²SCAN single point with independent-particle optics (12 atoms, 256 k-points, 124 bands, k·p interpolation between the k-points, spin-polarised): 2.0 min on 4 vCPUs (AMD EPYC).", "r²SCAN single point with independent-particle optics (12 atoms, 256 k-points, 1 k-point for the optics, 44 empty bands, spin-polarised): 3.0 min on 4 vCPUs (AMD EPYC).", "Together these used 29 vCPU-minutes."]}}